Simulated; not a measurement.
{"material": "amorphous SiO₂/largely crystalline HfO₂ with an oxide layer of 50% Nb and 50% Ti", "family": "dipole layers between amorphous silica and largely crystalline hafnia", "design": {"dopant": "Nb", "codopant": "Ti", "share": 50}, "added_cations_1e14_per_cm2": {"Nb": 3.63, "Ti": 3.63}, "method": "Learned potentials made this structure. NEP89 quenched the two films, and PET-MAD relaxed them, and then, with every mass set to 25 u, melted the middle of the stack at 5000 K, held it at 3200 K for 4.5 ps, cooled it to 1400 K in 9 ps and then to 100 K, and relaxed it. r²SCAN at 500 eV (PAW, Γ point, dipole correction) then relaxed it for up to 12 steps, towards 0.12 eV/Å. Atoms tagged 0 stayed where the potentials put them, and those tagged 2 moved as one body. The undoped stacks' and crystalline oxides' values were calculated beforehand in the DFT code, with the same PAW files. A threshold shift is the vacuum step of a blank, which is the same stack with a layer of HfO₂, less this stack's.", "check_against_measurements": "This method missed its check: for six elements, differences between mean shifts were 0.32 V off, where 0.25 was allowed and predicting no change gives 0.44. That supports a large change's direction, and not its size. The other quantities are unchecked. No measured shift was compared for Nb. Measured with Ti alone, in other stacks: about +0.25 V for 1 nm of its oxide (Maeng et al., Applied Physics Letters 96, 082905, 2010).", "limits": "There is no silicon channel, gate metal or fixed charge, and the layer was put at the interface by hand. The potentials have no explicit long-range electrostatics. PET-MAD's energies favour large dipoles more than r²SCAN's do, so it probably exaggerates differences between layers. The slab's free faces can set its gap. The melt's height is fixed by an assumed volume for each oxide, which the added thickness mostly repeats.", "note": "This is one small glass. Its step scatters from glass to glass by 0.6 to 1.2 V, depending on the layer, so only the mean of many is a prediction. A state's shares are as the DFT code divides it among the atoms, and another division would give other shares.", "zero_of_the_shifts": "The blank only adds HfO₂ to HfO₂, which should shift nothing, yet its vacuum step lies 0.26 ± 0.05 V from that of the stack with no layer, for an unknown cause. So the zero of these shifts is unsure by about that much, and those from the blank were mostly more negative than the measured ones. This layer's mean shift is negative from the blank and positive from the stack with no layer, so the calculation doesn't show which way it moves a threshold.", "threshold_shift_of_all_cells_V": {"mean": -0.101, "standard_error": 0.06, "cells": 127, "mean_from_the_stack_with_no_layer": 0.162}, "r2SCAN": {"vacuum_step_hafnia_less_silica_eV": -0.951, "slab_gap_eV": 2.566, "highest_filled_state_shares": {"O": 0.96, "Si": 0.0, "Hf": 0.04, "Ti": 0.0, "Nb": 0.0}, "lowest_empty_state_shares": {"O": 0.28, "Si": 0.0, "Hf": 0.04, "Ti": 0.03, "Nb": 0.64}, "threshold_shift_V": -0.549, "largest_force_left_eV_per_angstrom": 0.09, "dopants": {"Nb": {"effective_coordination_number": 4.79, "oxygen_bond_angstrom": 1.937, "share_of_its_oxygens_on_Si": 0.06, "share_of_its_oxygens_on_Hf": 0.82}, "Ti": {"effective_coordination_number": 4.29, "oxygen_bond_angstrom": 1.87, "share_of_its_oxygens_on_Si": 0.37, "share_of_its_oxygens_on_Hf": 0.63}}, "Si_O_Si_bridges": 42, "oxygens_on_one_Si": 12, "O_O_bonds": 0}, "structure_from_the_learned_potentials": {"cell_angstrom": [10.5, 10.5, 29.0], "elements": "O Si O O O O Si O O O Si O O O Si O O Si O Si O Si O O O Si O Si Si O Si Si O O O O Si O O O O O Si O O O O O Si Si Si Si O O O O O O O O Si O O Si Si Si O O Si O Si O O Hf O Hf Hf Hf Hf O Hf O Hf Hf O O Hf O Hf O Hf O Hf O O Hf O O O Hf O Hf O O O O O O O O O O Hf O O O O O O O O O O O Hf Hf Hf O Hf O O Hf O O O O Hf O Hf O Hf O O O Ti O O O O O O Ti O O O Ti Nb O O Ti O O O Nb Nb O O O Nb O", "tags": "01010000100110100100010101110100001000111101111011010101101111101001001111221122122112121211222211111221222112212122211112221221111212111222212111111111111111111111111111", "positions_angstrom": [[2.121, 7.28, 5.042], [7.318, 8.821, 9.437], [10.264, 1.556, 7.777], [7.756, 7.186, 14.284], [2.691, 8.242, 7.531], [8.355, 8.876, 6.596], [4.831, 10.38, 5.925], [0.05, 10.174, 5.816], [3.659, 0.414, 12.261], [6.27, 8.581, 8.164], [0.687, 0.964, 6.553], [10.19, 10.245, 13.37], [1.329, 2.907, 9.835], [10.127, 7.461, 5.413], [0.729, 9.084, 12.762], [0.096, 8.623, 7.829], [5.405, 4.219, 6.192], [5.8, 5.339, 9.936], [1.073, 3.748, 7.382], [0.381, 2.865, 8.536], [3.674, 9.359, 5.347], [8.269, 3.695, 10.084], [3.021, 3.514, 5.518], [8.597, 0.801, 11.502], [0.8, 4.905, 5.058], [6.75, 8.403, 14.001], [5.644, 0.82, 13.85], [4.952, 1.324, 12.476], [0.868, 6.426, 5.625], [7.398, 5.046, 9.847], [1.425, 3.586, 5.806], [3.498, 0.993, 8.148], [4.831, 1.484, 5.451], [4.603, 10.494, 7.518], [7.695, 10.396, 9.294], [6.742, 6.724, 6.434], [9.913, 8.779, 6.366], [4.023, 2.496, 7.75], [3.198, 0.518, 9.68], [5.982, 1.083, 11.256], [9.655, 8.754, 15.666], [8.579, 7.788, 9.694], [6.857, 8.356, 6.678], [5.065, 4.205, 10.823], [1.527, 8.495, 14.024], [9.548, 3.666, 9.093], [5.396, 6.62, 10.809], [1.055, 6.288, 7.244], [4.041, 4.236, 12.098], [5.243, 8.07, 11.446], [1.317, 7.613, 8.134], [8.648, 0.14, 12.959], [0.813, 2.128, 5.403], [10.418, 2.004, 17.086], [2.126, 0.716, 7.296], [1.53, 9.774, 11.523], [10.488, 2.214, 14.757], [6.137, 9.443, 5.682], [7.414, 2.403, 9.623], [1.194, 7.384, 9.713], [3.038, 10.1, 11.029], [0.118, 5.27, 10.881], [4.057, 5.274, 13.361], [5.452, 5.758, 6.805], [7.375, 1.013, 10.413], [3.242, 7.932, 6.014], [4.287, 6.706, 6.198], [6.454, 8.893, 10.799], [4.372, 2.923, 6.207], [5.309, 5.519, 8.411], [1.106, 3.962, 11.093], [10.286, 7.944, 12.063], [6.354, 1.541, 19.664], [5.977, 3.638, 19.747], [2.579, 3.407, 21.937], [4.33, 4.821, 22.423], [10.462, 4.033, 16.004], [6.177, 8.293, 17.298], [4.329, 10.068, 22.437], [6.084, 5.933, 22.143], [9.619, 8.598, 19.546], [9.578, 3.403, 21.941], [0.829, 4.818, 22.423], [2.672, 8.747, 19.699], [4.102, 2.511, 19.08], [2.579, 0.681, 22.141], [9.619, 3.77, 19.799], [4.328, 8.694, 23.908], [8.622, 6.974, 16.063], [7.825, 3.446, 23.896], [1.065, 8.246, 15.994], [4.461, 4.751, 16.232], [9.58, 2.152, 23.525], [2.578, 8.655, 21.953], [4.326, 3.449, 23.894], [0.83, 10.067, 22.437], [6.91, 3.204, 17.896], [6.449, 6.527, 16.379], [0.839, 9.737, 20.178], [2.561, 3.617, 19.814], [8.066, 9.836, 20.184], [7.831, 4.819, 22.426], [0.829, 6.253, 23.954], [8.096, 7.928, 17.868], [4.33, 1.01, 23.953], [6.076, 3.409, 21.939], [6.077, 8.656, 21.953], [1.15, 2.205, 19.584], [6.446, 3.134, 15.252], [0.83, 1.009, 23.955], [0.832, 3.447, 23.894], [1.012, 10.368, 16.285], [2.58, 7.4, 23.532], [4.28, 4.679, 20.352], [7.835, 6.253, 23.957], [9.579, 0.676, 22.145], [6.081, 0.681, 22.143], [6.279, 10.081, 18.159], [7.624, 9.466, 13.153], [9.599, 10.178, 18.203], [0.869, 4.751, 20.328], [9.581, 5.931, 22.139], [9.578, 8.652, 21.952], [4.329, 6.254, 23.952], [4.618, 0.648, 18.718], [7.828, 10.066, 22.439], [6.08, 2.157, 23.524], [2.858, 6.843, 16.143], [0.864, 0.664, 18.418], [5.668, 5.237, 18.396], [10.266, 4.472, 18.04], [2.58, 2.157, 23.522], [2.505, 6.763, 19.4], [2.578, 5.933, 22.138], [4.411, 8.006, 18.218], [7.806, 4.483, 20.261], [3.854, 6.037, 17.928], [7.83, 1.008, 23.958], [9.581, 7.399, 23.532], [0.83, 8.694, 23.908], [6.081, 7.402, 23.534], [0.117, 6.363, 16.41], [7.825, 8.693, 23.91], [2.323, 4.71, 18.111], [3.238, 5.346, 15.03], [5.454, 8.076, 13.062], [3.834, 8.689, 10.949], [8.372, 4.902, 16.354], [4.382, 2.797, 12.753], [9.891, 6.64, 19.544], [8.99, 1.949, 19.423], [0.795, 6.117, 18.549], [8.363, 1.308, 14.075], [6.31, 9.12, 15.439], [2.719, 10.388, 18.334], [10.116, 7.018, 10.545], [9.89, 0.72, 15.722], [9.545, 4.491, 14.216], [0.925, 8.149, 18.139], [9.465, 3.089, 13.181], [1.768, 4.377, 15.227], [4.226, 9.923, 20.294], [8.026, 0.855, 16.596], [6.522, 4.527, 16.663], [7.846, 0.635, 18.815], [2.58, 4.458, 11.461], [8.472, 3.562, 11.697], [4.992, 1.144, 16.651], [6.372, 1.304, 15.499], [0.522, 3.048, 12.288]]}, "structure_after_r2SCAN": {"cell_angstrom": [10.5, 10.5, 29.0], "elements": "O Si O O O O Si O O O Si O O O Si O O Si O Si O Si O O O Si O Si Si O Si Si O O O O Si O O O O O Si O O O O O Si Si Si Si O O O O O O O O Si O O Si Si Si O O Si O Si O O Hf O Hf Hf Hf Hf O Hf O Hf Hf O O Hf O Hf O Hf O Hf O O Hf O O O Hf O Hf O O O O O O O O O O Hf O O O O O O O O O O O Hf Hf Hf O Hf O O Hf O O O O Hf O Hf O Hf O O O Ti O O O O O O Ti O O O Ti Nb O O Ti O O O Nb Nb O O O Nb O", "tags": "01010000100110100100010101110100001000111101111011010101101111101001001111221122122112121211222211111221222112212122211112221221111212111222212111111111111111111111111111", "positions_angstrom": [[2.121, 7.28, 5.042], [7.345, 8.857, 9.409], [10.264, 1.556, 7.777], [7.979, 7.269, 14.146], [2.691, 8.242, 7.531], [8.355, 8.876, 6.596], [4.831, 10.38, 5.925], [0.05, 10.174, 5.816], [3.71, 0.43, 12.276], [6.27, 8.581, 8.164], [0.687, 0.964, 6.553], [10.309, 10.335, 13.241], [1.373, 2.922, 9.8], [10.127, 7.461, 5.413], [0.806, 9.132, 12.66], [0.096, 8.623, 7.829], [5.405, 4.219, 6.192], [5.856, 5.377, 9.913], [1.073, 3.748, 7.382], [0.381, 2.865, 8.536], [3.674, 9.359, 5.347], [8.292, 3.743, 10.067], [3.021, 3.514, 5.518], [8.642, 0.881, 11.396], [0.8, 4.905, 5.058], [6.94, 8.473, 13.918], [5.788, 0.916, 13.774], [4.999, 1.365, 12.434], [0.868, 6.426, 5.625], [7.454, 5.11, 9.802], [1.425, 3.586, 5.806], [3.498, 0.993, 8.148], [4.831, 1.484, 5.451], [4.603, 10.494, 7.518], [7.688, 10.438, 9.225], [6.742, 6.724, 6.434], [9.913, 8.779, 6.366], [4.023, 2.496, 7.75], [3.259, 0.545, 9.685], [5.987, 1.118, 11.179], [9.881, 8.891, 15.556], [8.614, 7.837, 9.666], [6.857, 8.356, 6.678], [5.146, 4.224, 10.783], [1.683, 8.573, 13.878], [9.575, 3.689, 9.089], [5.472, 6.653, 10.795], [1.055, 6.288, 7.244], [4.112, 4.271, 12.037], [5.327, 8.096, 11.449], [1.317, 7.613, 8.134], [8.765, 0.235, 12.853], [0.813, 2.128, 5.403], [10.666, 2.13, 16.967], [2.126, 0.716, 7.296], [1.583, 9.799, 11.403], [10.6, 2.36, 14.656], [6.137, 9.443, 5.682], [7.42, 2.47, 9.587], [1.204, 7.392, 9.711], [3.117, 10.12, 11.021], [0.171, 5.287, 10.864], [4.201, 5.362, 13.244], [5.452, 5.758, 6.805], [7.384, 1.062, 10.345], [3.242, 7.932, 6.014], [4.287, 6.706, 6.198], [6.51, 8.937, 10.78], [4.372, 2.923, 6.207], [5.309, 5.519, 8.411], [1.178, 3.992, 11.045], [10.339, 7.975, 12.033], [6.613, 1.693, 19.523], [6.248, 3.781, 19.596], [2.859, 3.567, 21.773], [4.61, 4.981, 22.259], [10.692, 4.17, 15.883], [6.448, 8.418, 17.229], [4.609, 10.228, 22.273], [6.364, 6.093, 21.979], [9.881, 8.751, 19.391], [9.858, 3.563, 21.777], [1.109, 4.979, 22.259], [2.958, 8.891, 19.552], [4.378, 2.664, 18.942], [2.859, 0.841, 21.977], [9.89, 3.905, 19.652], [4.608, 8.854, 23.744], [8.861, 7.115, 15.923], [8.105, 3.606, 23.732], [1.305, 8.374, 15.866], [4.696, 4.874, 16.11], [9.86, 2.312, 23.361], [2.858, 8.815, 21.789], [4.606, 3.609, 23.73], [1.11, 10.227, 22.273], [7.144, 3.308, 17.714], [6.683, 6.663, 16.258], [1.112, 9.902, 20.008], [2.829, 3.748, 19.668], [8.335, 9.999, 20.02], [8.111, 4.979, 22.263], [1.109, 6.413, 23.79], [8.369, 8.047, 17.755], [4.61, 1.17, 23.79], [6.356, 3.569, 21.775], [6.357, 8.816, 21.79], [1.423, 2.342, 19.417], [6.69, 3.304, 15.05], [1.11, 1.169, 23.791], [1.112, 3.608, 23.73], [1.257, 10.501, 16.126], [2.86, 7.56, 23.368], [4.545, 4.852, 20.173], [8.115, 6.413, 23.793], [9.859, 0.836, 21.982], [6.361, 0.841, 21.979], [6.531, 10.217, 18.037], [7.758, 9.547, 13.036], [9.856, 10.332, 18.026], [1.14, 4.904, 20.169], [9.861, 6.091, 21.975], [9.857, 8.812, 21.788], [4.609, 6.414, 23.788], [4.881, 0.801, 18.572], [8.108, 10.226, 22.275], [6.36, 2.317, 23.36], [3.092, 6.98, 16.038], [1.149, 0.782, 18.274], [5.96, 5.366, 18.244], [10.528, 4.623, 17.9], [2.86, 2.318, 23.359], [2.749, 6.912, 19.257], [2.858, 6.093, 21.974], [4.68, 8.11, 18.136], [8.08, 4.624, 20.093], [4.125, 6.154, 17.823], [8.11, 1.168, 23.794], [9.861, 7.559, 23.368], [1.11, 8.854, 23.744], [6.361, 7.562, 23.37], [0.352, 6.506, 16.251], [8.105, 8.853, 23.746], [2.592, 4.852, 17.982], [3.451, 5.473, 14.936], [5.597, 8.113, 13.057], [3.907, 8.706, 10.98], [8.618, 5.033, 16.243], [4.411, 2.834, 12.709], [10.162, 6.798, 19.411], [9.254, 2.087, 19.295], [1.056, 6.266, 18.423], [8.502, 1.383, 13.99], [6.571, 9.202, 15.361], [3.004, 10.509, 18.164], [10.127, 7.029, 10.535], [10.097, 0.83, 15.641], [9.78, 4.674, 14.094], [1.176, 8.301, 17.995], [9.566, 3.229, 13.137], [2.013, 4.465, 15.149], [4.498, 10.083, 20.143], [8.237, 0.999, 16.483], [6.768, 4.669, 16.509], [8.098, 0.805, 18.654], [2.648, 4.503, 11.408], [8.504, 3.636, 11.675], [5.241, 1.309, 16.522], [6.601, 1.486, 15.357], [0.597, 3.058, 12.222]]}, "run_times": ["melt and quench of 2 cells with the learned potential PET-MAD, 64 runs (170 atoms): 3,146 to 6,176 s each on 4 vCPUs (AMD EPYC, Intel Xeon).", "r²SCAN relaxation, 128 runs (170 atoms): 121 to 944 s each on 16 vCPUs (AMD EPYC, Intel Xeon).", "HSE06 single point, 4 runs (170 atoms): 525 to 1,645 s each on 16 vCPUs (AMD EPYC, Intel Xeon)."]}